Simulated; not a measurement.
{"formula": "CaCr(PO4)2", "space_group": "P-3", "property": "effective masses", "method": {"name": "r²SCAN+U without spin–orbit coupling or phonons, as the bare bands' conductivity masses, averaged over each edge's carriers at 300 K", "program": "The DFT code and BoltzTraP2 26.3.1"}, "notes": ["A carrier's mass is the harmonic mean over directions.", "The distance to the next band is the least at one k-point, among the states within 0.1 eV of the edge.", "A density-of-states mass is that of one band with both spins which would hold as many carriers.", "The moments are held in their order, which a real crystal may have lost at 300 K. Another order, even of nearly the same energy, can halve or double a heavy mass.", "These masses can depend strongly on the U, and with the same U two codes differed by a quarter in one of our tests. Real carriers in such a crystal may hop as small polarons, which are left out.", "Coordinates of k are in the reciprocal axes of the conventional cell.", "The remaining notes are on the crystal's structure and ground state.", "r²SCAN+U can choose the wrong magnetic order, or give one to a crystal that really has none."], "caution": "Some of these results are doubtful; see the notes after them.", "values": {"electron_mass_mₑ": 2.4, "electron_masses_by_direction_mₑ": {"in the ab plane": 1.6, "along c": 34}, "electron_density_of_states_mass_mₑ": 1.7, "effective_density_of_conduction_states_at_300_K_per_cm3": 5.5e+19, "conduction_bottom_at": "Γ", "distance_to_the_next_conduction_band_of_its_spin_eV": 3.06, "distance_to_the_conduction_bottom_of_the_other_spin_eV": 2.01, "hole_mass_mₑ": 4.2, "hole_masses_by_direction_mₑ": {"in the ab plane": 3.4, "along c": 7.8}, "hole_density_of_states_mass_mₑ": 8.6, "effective_density_of_valence_states_at_300_K_per_cm3": 6.3e+20, "valence_top_at": "L", "distance_to_the_next_valence_band_of_its_spin_eV": 0.0, "distance_to_the_valence_top_of_the_other_spin_eV": 0.21}, "structure": {"cell": {"a": 4.781, "c": 6.858}, "sites": [["Ca", "1a", 0, 0, 0], ["Cr", "1b", 0, 0, 0.5], ["P", "2d", "1/3", "2/3", 0.2584], ["O", "2d", "1/3", "2/3", 0.0387], ["O", "6g", 0.0574, 0.3377, 0.3309]], "relaxed_in": "r²SCAN+U (U = 1 eV on Cr)", "starting_structure": "a calculated one from the Alexandria database"}, "ground_state": {"method": "r²SCAN+U", "program": "dft", "energy_above_hull_meV_per_atom": 74, "magnetic_order": "ferromagnetic", "kind_of_order_is_decided_in_this_method": false}, "notes_on_the_results": {"notes": ["HSE06 puts the valence top near k = (0.24, 0.28, 0.18), so the holes' masses may differ from these.", "The gap of these bands, 0.41 eV, is well under HSE06's, 1.79, but HSE06 can overstate the gaps of such compounds, so either may be the nearer.", "The real crystal may be a metal, without these band edges.", "The remaining notes are on the crystal's structure and ground state.", "Another structure of this formula, one from Alexandria in space group C2/m, lies 61 meV per atom below the crystal.", "The magnetic order is undecided, since the lowest states are too close to rank with confidence.", "The gap depends on the order: in r²SCAN+U and on the same k-points, another state, with opposed spins and no net moment, has a gap that is 0.05 eV wider.", "In our tests on oxides of tetravalent or pentavalent Cr, so narrow a gap in r²SCAN with a U was typically a quarter of HSE06's. So it may be several times too narrow, though the only one that we could set against measurement was too wide."], "on_the_method": {"known_error": "We have no test on magnets or on bands as narrow as its holes', whose masses depend strongly on the functional and the U, and whose real carriers often hop as small polarons."}}, "run_times": {"this_property": ["r²SCAN+U single point with band energies, 5 runs (12 atoms, 294 k-points, spin-polarised): from 15 s (bands at 68 k-points) to 31 s (bands at 268 k-points) on 16 vCPUs, summing to 1.8 min.", "BoltzTraP2, band interpolation and Boltzmann transport (12 atoms, 6 bands, 596 irreducible k-points): 10 s on 4 vCPUs (Intel Xeon).", "Together these used 29 vCPU-minutes."]}}